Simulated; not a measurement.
{"formula": "MnNiSi", "space_group": "P-62m", "property": "optical response and colour of a metal", "method": {"name": "r²SCAN", "program": "dft", "known_error": "In our tests on 21 metals, its reflectance near 633 nm missed the measured one by 4 percentage points in the median, but by 19 to 28 in copper, TiN and AuAl₂, and in an earlier test by 38 in VN."}, "notes": ["The spectrum is that of independent particles, without local fields or spin–orbit coupling. The free electrons' damping isn't calculated, but taken as 0.1 eV. The transitions between bands are smeared by 0.1 eV, and their lifetimes, which would smooth peaks and dips, are left out.", "A reflectance is a flat surface's at normal incidence, and the colour is that of its mirror reflection in daylight. They and ε are means over polarisations. The film is free-standing and has that mean ε, and the sunlight is AM1.5G. The sphere is far smaller than the wavelength, and a value for a range is a mean over photon energy.", "These are the figures of the magnetic order that is given, and can change much with that order. The plasma energy and colour can be far off if the moments are false.", "The lowest plasmon is taken as the first energy at which ε₁ rises through zero with an ε₂ under 2, or under 5 if that zero is sharp. The strongest peak of energy loss can lie far higher. Over 8 eV ε₁ often grazes zero, so the plasmon can be many eV wide, and another zero could have counted. Its energy hasn't been tested against measurement.", "The remaining notes are on the crystal's structure and ground state.", "r²SCAN can give a metal moments that are too large, or that the real one lacks, and can choose the wrong order.", "r²SCAN's large moments on Mn made several metals' volumes over 5% too large in our tests."], "caution": "The crystal's structure or ground state is in some doubt; see the notes after the results.", "structure": {"cell": {"a": 5.945, "c": 3.547}, "sites": [["Mn", "3f", 0.419, 0, 0], ["Ni", "3g", 0.7504, 0, 0.5], ["Si", "1a", 0, 0, 0], ["Si", "2d", "1/3", "2/3", 0.5]], "relaxed_in": "r²SCAN", "starting_structure": "a calculated one from the Open Quantum Materials Database"}, "values": {"unscreened_plasma_energy_of_free_electrons_eV": 2.88, "least_unscreened_plasma_energy_over_polarisations_eV": 2.57, "polarisation_of_plasmon_and_onset": "across c", "lowest_plasmon_eV": 19.6, "interband_onset_eV": null, "reflectance_percent": {"450 nm": 49, "550 nm": 47, "633 nm": 48, "650 nm": 49}, "permittivity_at_633_nm": {"ε1": 3.8, "ε2": 16}, "interband_ε2": {"0.5 eV": 41, "0.75 eV": 32, "1 eV": 34, "1.25 eV": 36, "1.5 eV": 27, "2 eV": 16, "3 eV": 15, "5 eV": 7.8}, "colour_CIELAB": {"L*": 74, "a*": 1, "b*": -2, "C*": 2}, "sunlight_absorbed_by_an_opaque_piece_percent": 46, "daylight_through_a_10_nm_film_percent": 26, "width_of_hyperbolic_range_eV": 0.0, "absorption_of_a_small_sphere_in_water_um2_per_um3": {"400 to 700 nm": 14, "700 to 1350 nm": 4.8}, "mean_interband_ε2_from_800_to_2500_nm": 33}, "ground_state": {"method": "r²SCAN", "program": "dft", "energy_above_hull_meV_per_atom": 6, "magnetic_order": "ferromagnetic", "kind_of_order_is_decided_in_this_method": false}, "notes_on_the_results": {"notes": ["The free electrons' plasma energy is 2.88 eV (3.0 across c and 2.6 along c). The plasmon is given for light polarised across c, where the crystal conducts best. That polarisation's ε₁ first rises through zero at 0.55 eV, but with an ε₂ of 33 that is too damped to count as a plasmon. The lowest zero that is sharp, or has little loss, is the plasmon at 19.60 eV.", "For light polarised across c, the ε₂ of the transitions between bands is already over 1 at 0.3 eV, the lowest energy that is looked at, so no onset is given. A clear window, in which it stays under 1 just above the plasmon, is looked for only where the plasmon lies under 5 eV.", "At 633 nm, by axis, ε is 6.3 + 18i across c and −1.2 + 12i along c.", "The absorption of a small sphere of it in water has no strong, clear peak between 0.5 and 5 eV, but rises to 52 μm² per μm³ by 5 eV. The sphere's plasmon needs ε₁ near −3.5 and a small ε₂.", "From 1.26 eV to 2.01 eV, ε₁ is negative for one polarisation and positive for another, and that is the widest of several such stretches. But to count as hyperbolic it has to be larger in size than ε₂ in both, and no such range is 0.05 eV wide. Within that stretch it comes nearest at 1.83 eV, where ε is 5.1 + 19i across c and −3.8 + 14i along c.", "The remaining notes are on the crystal's structure and ground state.", "The crystal lies 6 meV per atom above another structure of this formula, one from the Materials Project in space group Pnma.", "The magnetic order is undecided, since the lowest states are too close to rank with confidence."]}, "run_times": {"this_property": ["r²SCAN single point with independent-particle optics (9 atoms, 1,296 k-points, 128 bands, k·p interpolation between the k-points, spin-polarised): 4.8 min on 4 vCPUs (AMD EPYC)."]}}